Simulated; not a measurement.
{"material": "Rh on AlGaAs₂(110)", "family": "semiconductors under one contact", "design": {"semiconductor": "AlGaAs2", "face": "(110)", "contact": "Rh"}, "name": "Rh on AlGaAs₂(110)", "semiconductor": "AlGaAs2", "semiconductor_face": "(110)", "contact": "Rh", "contact_structure": "fcc", "contact_space_group": "Fm-3m", "spin": "none, so any magnetic order is left out", "terminating_element": null, "segregated_element": null, "method": "Periodic cells of alternating semiconductor and contact, each with two interfaces and its own orientation of the contact, which takes the strain. The learned potential PET-MAD chose each cell's endings and arrangement. Our DFT code then relaxed all but the semiconductor's middle in r²SCAN (PAW, 480 eV). A barrier joins r²SCAN's Fermi level to the bulk's HSE06 band edges through the electrostatic potential in that middle, with spin–orbit coupling in the valence edge. It and the interface energy are means of the cell's two interfaces. The interface energy is against the bulk semiconductor and the strained contact, whose strain energy is the learned potential's, at the chemical potentials given, which are in the middle of any range that is left free, and against the pure element for any added atoms. That with no reservoir has each cell at the potentials that favour it least, of those that the two crystals allow with the difference between the two mixed elements held as given. A relaxation has settled once its forces are under 0.12 eV/Å and the next step promises under 0.03 eV, or once they are under 0.35 eV/Å and two steps have gained under 0.03 eV.", "check_against_measurements": {"summary": "The calculated electron barriers were compared with 84 published values, for cleanly laid metals and a few silicides on 16 semiconductors, and their difference between two semiconductors under one contact was 0.42 eV off (root mean square), or 0.38 eV without two partly finished cases. Diamond, SiC, GaN and ZnO were then set aside, as their barriers had been 0.6 to 1.2 eV off in separate checks of changing the contact, and on the other eleven it was 0.30 eV off, against 0.58 eV for predicting none, with barriers that were 0.16 eV too low on average, and nearly 0.4 eV on ZnS, ZnTe and CdTe. The difference between two contacts on one III–V crystal was worse than predicting none, and so was that between two nitrides or other such compounds on Si or Ge. On Ge, counting a later comparison, six of the seven contacts that were calculated under 0.35 eV measure 0.49 to 0.60. The ordered alloys, InAs, GaSb, AlSb, AlP, BP, BAs, BeTe, CdSe, the polar faces of CdS, compound contacts on any of these but Si and Ge, hole barriers, interface energies and the effect of changing the face are unchecked.", "properties": {"electron barrier": {"bar": "missed, with an error in a change of 0.42 eV, against a bar of 0.40 and 1.50 for predicting no change, once two partly finished cases are counted", "least_change_taken_as_resolved": "0.45 eV"}}, "failed": {"a barrier's change between two contacts on one III–V crystal": "an error in a change of 0.22 eV, against a bar of 0.40 and 0.17 for predicting no change", "a barrier's change between two nitrides or other such compounds on Si or Ge": "an error in a change of 0.36 eV, against a bar of 0.40 and 0.26 for predicting no change"}}, "notes": ["arsenic's chemical potential is against its layers as r²SCAN relaxed them, which lie much further apart than in grey arsenic", "every interface is clean and at 0 K; the search lets the outer 3 to 4 Å of each crystal mix, which for a reactive metal can take up most or all of the contact, as that may be only 11 Å thick", "the search is short and can miss the lowest arrangement, and the barriers have no image lowering or band bending", "the k-mesh is shifted to leave out the zone's centre, so states at a band's very edge aren't sampled; a negative barrier means that the Fermi level lies in the band, and its size is rough", "VASP supplied the band edges' small steps from the k-mesh to the true extrema, and the spin–orbit shift", "the two mixed elements' chemical potentials differ as the energies of formation of AlAs and GaAs do, or as nearly as the contact allows", "AlGaAs₂ is an ordered crystal, which stands for the alloy with equal parts", "a parent compound's calculated gap is 0.2 to 0.4 eV too narrow, so this crystal's is probably narrower than the real alloy's"], "caution": "Some of these results are doubtful; see the notes after them.", "electron_barrier_eV": 0.93, "hole_barrier_eV": 0.81, "hse06_band_gap_eV": 1.74, "interface_energy_J_per_m2": -0.1, "interface_energy_with_no_reservoir_J_per_m2": -0.02, "values_are": "means over the cells", "cells_without_a_result": 0, "barrier_standard_error_eV": 0.07, "barrier_standard_error_is": "from the 0.14 eV by which such a contact's cells usually scatter", "chemical_potentials_against_the_elements_eV": {"Al": -0.79, "Ga": -0.45, "As": -0.45, "Rh": 0.0}, "cells": [{"contact_face": "(110)", "contact_strains_percent": [-0.4, -0.6], "area_angstrom2": 91.0, "formula": "Al29As52Ga25Rh84", "electron_barrier_eV": 0.93, "hole_barrier_eV": 0.81, "interface_energy_J_per_m2": -0.18, "depth_of_the_deepest_atom_whose_bonding_differs_from_the_bulks_angstrom": 4.1, "k_mesh": [4, 2, 1], "largest_force_eV_per_angstrom": 0.038, "relaxation_settled": true, "thickest_mixed_layer_angstrom": 4.0, "contact_atoms": 84, "contact_atoms_over_3.6_angstrom_from_the_semiconductors": 31, "structure_from_the_learned_potential": {"lattice_angstrom": [[8.029, 0.0, 0.0], [0.0, 11.333, 0.0], [2.788, -3.167, 37.614]], "species": ["Rh", "Rh", "Rh", "Rh", "Rh", "Rh", "Rh", "Rh", "Rh", "Al", "Rh", "Rh", "Rh", "Rh", "Rh", "Rh", "Rh", "Rh", "Al", "Al", "Al", "As", "Al", "Ga", "Rh", "Rh", "Rh", "As", "Rh", "Rh", "As", "Rh", "Rh", "As", "Ga", "As", "As", "Ga", "As", "As", "Ga", "Ga", "Al", "Al", "As", "Al", "Al", "As", "As", "As", "Ga", "As", "Ga", "As", "Ga", "As", "Ga", "As", "Al", "Al", "Al", "Al", "As", "As", "As", "As", "Ga", "As", "Ga", "As", "Ga", "As", "Ga", "As", "Al", "Al", "Al", "Al", "As", "As", "As", "As", "Ga", "As", "Ga", "As", "Ga", "As", "Ga", "As", "Al", "Al", "Al", "Al", "As", "As", "As", "As", "Ga", "As", "Ga", "As", "Ga", "As", "Ga", "As", "As", "As", "As", "As", "Al", "Al", "Al", "Al", "Ga", "As", "Rh", "Ga", "Ga", "Ga", "As", "As", "Rh", "Rh", "As", "Rh", "As", "Rh", "As", "Rh", "Rh", "Rh", "Rh", "Rh", "Al", "As", "Rh", "Rh", "Rh", "Al", "As", "Al", "Rh", "Rh", "Al", "Rh", "Rh", "Rh", "Rh", "Rh", "Rh", "Rh", "Rh", "Rh", "Rh", "Rh", "Rh", "Rh", "Rh", "Rh", "Rh", "Rh", "Rh", "Rh", "Rh", "Rh", "Rh", "Rh", "Rh", "Rh", "Rh", "Rh", "Rh", "Rh", "Rh", "Rh", "Rh", "Rh", "Rh", "Rh", "Rh", "Rh", "Rh", "Rh", "Rh", "Rh", "Rh", "Rh", "Rh", "Rh"], "cartesian_positions_angstrom": [[5.303, 4.485, -15.86], [7.17, 10.827, -15.816], [2.67, 0.71, -15.813], [1.829, 3.254, -15.806], [0.017, 8.254, -15.79], [6.225, 2.01, -15.807], [4.399, 6.98, -15.765], [3.491, 9.526, -15.72], [0.994, 5.787, -15.752], [7.685, 3.818, -14.664], [6.723, 6.239, -14.52], [5.769, 8.889, -14.472], [0.439, 1.434, -14.483], [3.959, 2.603, -14.46], [4.964, 11.474, -14.38], [1.181, 10.184, -14.128], [2.221, 7.689, -14.067], [3.213, 5.136, -14.112], [2.605, 0.709, -13.246], [7.843, 8.078, -13.225], [4.611, 7.076, -13.188], [6.949, 10.648, -13.17], [6.288, 1.895, -13.173], [0.979, 5.686, -13.149], [5.645, 4.217, -13.152], [3.701, 9.712, -12.898], [1.69, 3.186, -12.576], [1.786, 8.924, -11.887], [6.833, 6.281, -11.863], [0.173, 0.913, -11.806], [3.669, 4.298, -11.814], [4.152, 1.89, -11.738], [5.96, 8.908, -11.692], [7.56, 3.913, -11.637], [4.464, 10.726, -10.674], [2.033, 1.78, -10.482], [6.148, 1.433, -10.281], [7.35, 10.456, -10.294], [2.043, 7.15, -9.948], [5.912, 7.287, -9.872], [3.982, 5.752, -9.795], [0.04, 5.841, -9.765], [6.078, 2.74, -8.115], [2.026, 2.795, -8.119], [3.989, 10.053, -8.161], [2.064, 8.556, -7.983], [5.973, 8.643, -7.858], [0.014, 9.897, -8.005], [4.065, 4.151, -7.982], [0.014, 4.206, -7.99], [8.029, 0.0, -6.022], [6.022, 7.089, -6.022], [8.029, 5.667, -6.022], [6.022, 1.422, -6.022], [4.015, 0.0, -6.022], [2.007, 7.089, -6.022], [4.015, 5.667, -6.022], [2.007, 1.422, -6.022], [6.022, 8.5, -4.015], [6.022, 2.833, -4.015], [2.007, 8.5, -4.015], [2.007, 2.833, -4.015], [8.029, 9.911, -4.015], [8.029, 4.245, -4.015], [4.015, 9.911, -4.015], [4.015, 4.245, -4.015], [8.029, 0.0, -2.007], [6.022, 7.089, -2.007], [8.029, 5.667, -2.007], [6.022, 1.422, -2.007], [4.015, 0.0, -2.007], [2.007, 7.089, -2.007], [4.015, 5.667, -2.007], [2.007, 1.422, -2.007], [6.022, 8.5, 0.0], [6.022, 2.833, 0.0], [2.007, 8.5, 0.0], [2.007, 2.833, 0.0], [8.029, 9.911, 0.0], [8.029, 4.245, 0.0], [4.015, 9.911, 0.0], [4.015, 4.245, 0.0], [8.029, 0.0, 2.007], [6.022, 7.089, 2.007], [8.029, 5.667, 2.007], [6.022, 1.422, 2.007], [4.015, 0.0, 2.007], [2.007, 7.089, 2.007], [4.015, 5.667, 2.007], [2.007, 1.422, 2.007], [6.022, 8.5, 4.015], [6.022, 2.833, 4.015], [2.007, 8.5, 4.015], [2.007, 2.833, 4.015], [8.029, 9.911, 4.015], [8.029, 4.245, 4.015], [4.015, 9.911, 4.015], [4.015, 4.245, 4.015], [8.029, 0.0, 6.022], [6.022, 7.089, 6.022], [8.029, 5.667, 6.022], [6.022, 1.422, 6.022], [4.015, 0.0, 6.022], [2.007, 7.089, 6.022], [4.015, 5.667, 6.022], [2.007, 1.422, 6.022], [8.031, 4.133, 7.924], [3.968, 4.17, 7.96], [0.016, 9.923, 8.044], [3.752, 9.958, 8.038], [5.95, 8.661, 7.946], [1.993, 2.794, 8.002], [5.993, 2.79, 8.14], [1.929, 8.266, 8.272], [0.328, 5.974, 9.437], [5.977, 6.502, 9.412], [4.422, 8.27, 9.88], [3.643, 5.64, 9.96], [0.158, 11.344, 10.084], [3.844, 11.086, 10.226], [5.918, 1.116, 10.107], [2.442, 2.427, 10.412], [4.709, 3.36, 10.506], [1.96, 7.232, 10.581], [1.344, 9.41, 11.403], [6.585, 5.494, 11.508], [5.97, 9.043, 11.473], [1.976, 0.495, 11.715], [0.892, 5.484, 12.056], [3.574, 9.63, 12.231], [4.248, 6.973, 12.262], [1.228, 3.101, 12.349], [6.716, 11.23, 12.356], [7.895, 7.741, 12.49], [5.967, 2.263, 12.411], [4.628, 4.576, 12.597], [3.606, 2.455, 13.417], [0.996, 10.055, 13.694], [2.604, 5.18, 13.726], [2.139, 7.709, 13.721], [0.33, 1.235, 13.718], [4.499, 11.426, 13.745], [7.174, 4.003, 13.754], [5.595, 8.844, 13.794], [6.316, 6.415, 13.947], [5.914, 1.937, 14.921], [4.942, 4.426, 15.067], [3.297, 9.533, 15.061], [2.329, 0.679, 15.04], [4.126, 6.986, 15.098], [1.384, 3.237, 15.065], [6.829, 10.75, 15.107], [7.741, 8.279, 15.194], [0.533, 5.805, 15.146], [6.342, 6.357, 16.504], [2.792, 5.115, 16.454], [7.216, 3.858, 16.424], [5.458, 8.883, 16.479], [1.898, 7.631, 16.479], [4.621, 11.43, 16.434], [1.039, 10.146, 16.469], [3.656, 2.562, 16.372], [0.069, 1.341, 16.411], [4.126, 6.993, 17.802], [0.539, 5.74, 17.774], [5.008, 4.479, 17.806], [3.246, 9.524, 17.761], [7.698, 8.252, 17.817], [2.346, 0.705, 17.706], [6.808, 10.779, 17.78], [1.446, 3.215, 17.742], [5.911, 1.972, 17.752], [1.898, 7.631, 19.15], [6.359, 6.362, 19.211], [2.765, 5.101, 19.12], [1.005, 10.153, 19.131], [5.458, 8.88, 19.127], [0.113, 1.336, 19.108], [4.564, 11.414, 19.138], [7.265, 3.85, 19.119], [3.679, 2.598, 19.106], [7.675, 8.228, 20.517], [4.116, 6.989, 20.522], [0.556, 5.721, 20.506], [6.818, 10.759, 20.466], [3.234, 9.533, 20.494], [5.892, 1.971, 20.473], [2.35, 0.725, 20.422], [5.03, 4.498, 20.514], [1.453, 3.217, 20.485]]}, "structure_relaxed_in_r2scan": {"lattice_angstrom": [[8.029, 0.0, 0.0], [0.0, 11.333, 0.0], [2.775, -3.163, 37.616]], "species": ["Rh", "Rh", "Rh", "Rh", "Rh", "Rh", "Rh", "Rh", "Rh", "Al", "Rh", "Rh", "Rh", "Rh", "Rh", "Rh", "Rh", "Rh", "Al", "Al", "Al", "As", "Al", "Ga", "Rh", "Rh", "Rh", "As", "Rh", "Rh", "As", "Rh", "Rh", "As", "Ga", "As", "As", "Ga", "As", "As", "Ga", "Ga", "Al", "Al", "As", "Al", "Al", "As", "As", "As", "Ga", "As", "Ga", "As", "Ga", "As", "Ga", "As", "Al", "Al", "Al", "Al", "As", "As", "As", "As", "Ga", "As", "Ga", "As", "Ga", "As", "Ga", "As", "Al", "Al", "Al", "Al", "As", "As", "As", "As", "Ga", "As", "Ga", "As", "Ga", "As", "Ga", "As", "Al", "Al", "Al", "Al", "As", "As", "As", "As", "Ga", "As", "Ga", "As", "Ga", "As", "Ga", "As", "As", "As", "As", "As", "Al", "Al", "Al", "Al", "Ga", "As", "Rh", "Ga", "Ga", "Ga", "As", "As", "Rh", "Rh", "As", "Rh", "As", "Rh", "As", "Rh", "Rh", "Rh", "Rh", "Rh", "Al", "As", "Rh", "Rh", "Rh", "Al", "As", "Al", "Rh", "Rh", "Al", "Rh", "Rh", "Rh", "Rh", "Rh", "Rh", "Rh", "Rh", "Rh", "Rh", "Rh", "Rh", "Rh", "Rh", "Rh", "Rh", "Rh", "Rh", "Rh", "Rh", "Rh", "Rh", "Rh", "Rh", "Rh", "Rh", "Rh", "Rh", "Rh", "Rh", "Rh", "Rh", "Rh", "Rh", "Rh", "Rh", "Rh", "Rh", "Rh", "Rh", "Rh", "Rh", "Rh", "Rh", "Rh"], "cartesian_positions_angstrom": [[5.335, 4.457, -15.84], [7.188, 10.802, -15.793], [2.691, 0.688, -15.777], [1.83, 3.216, -15.79], [0.032, 8.22, -15.766], [6.245, 1.978, -15.786], [4.42, 6.962, -15.759], [3.516, 9.505, -15.707], [0.993, 5.763, -15.748], [7.681, 3.794, -14.66], [6.728, 6.246, -14.514], [5.774, 8.868, -14.462], [0.472, 1.405, -14.441], [3.97, 2.567, -14.43], [4.953, 11.421, -14.386], [1.261, 10.153, -14.225], [2.247, 7.667, -14.047], [3.226, 5.101, -14.154], [2.636, 0.671, -13.178], [7.888, 8.089, -13.226], [4.623, 7.046, -13.189], [7.039, 10.669, -13.218], [6.253, 1.86, -13.204], [0.998, 5.651, -13.174], [5.639, 4.209, -13.148], [3.717, 9.674, -12.873], [1.776, 3.138, -12.591], [1.818, 8.85, -11.821], [6.861, 6.269, -11.878], [0.122, 1.031, -11.753], [3.68, 4.365, -11.821], [4.187, 1.958, -11.717], [6.036, 8.883, -11.713], [7.607, 3.864, -11.697], [4.511, 10.694, -10.678], [2.071, 1.753, -10.459], [6.097, 1.362, -10.214], [7.447, 10.452, -10.347], [2.022, 7.157, -9.901], [5.859, 7.272, -9.9], [3.964, 5.75, -9.787], [-0.003, 5.86, -9.758], [6.06, 2.732, -8.117], [2.021, 2.8, -8.125], [4.008, 10.053, -8.153], [2.063, 8.588, -7.954], [5.99, 8.619, -7.879], [0.011, 9.916, -8.015], [4.054, 4.16, -7.976], [0.001, 4.205, -7.998], [8.029, 0.0, -6.022], [6.022, 7.089, -6.022], [8.029, 5.667, -6.022], [6.022, 1.422, -6.022], [4.015, 0.0, -6.022], [2.007, 7.089, -6.022], [4.015, 5.667, -6.022], [2.007, 1.422, -6.022], [6.022, 8.5, -4.015], [6.022, 2.833, -4.015], [2.007, 8.5, -4.015], [2.007, 2.833, -4.015], [8.029, 9.911, -4.015], [8.029, 4.245, -4.015], [4.015, 9.911, -4.015], [4.015, 4.245, -4.015], [8.029, 0.0, -2.007], [6.022, 7.089, -2.007], [8.029, 5.667, -2.007], [6.022, 1.422, -2.007], [4.015, 0.0, -2.007], [2.007, 7.089, -2.007], [4.015, 5.667, -2.007], [2.007, 1.422, -2.007], [6.022, 8.5, 0.0], [6.022, 2.833, 0.0], [2.007, 8.5, 0.0], [2.007, 2.833, 0.0], [8.029, 9.911, 0.0], [8.029, 4.245, 0.0], [4.015, 9.911, 0.0], [4.015, 4.245, 0.0], [8.029, 0.0, 2.007], [6.022, 7.089, 2.007], [8.029, 5.667, 2.007], [6.022, 1.422, 2.007], [4.015, 0.0, 2.007], [2.007, 7.089, 2.007], [4.015, 5.667, 2.007], [2.007, 1.422, 2.007], [6.022, 8.5, 4.015], [6.022, 2.833, 4.015], [2.007, 8.5, 4.015], [2.007, 2.833, 4.015], [8.029, 9.911, 4.015], [8.029, 4.245, 4.015], [4.015, 9.911, 4.015], [4.015, 4.245, 4.015], [8.029, 0.0, 6.022], [6.022, 7.089, 6.022], [8.029, 5.667, 6.022], [6.022, 1.422, 6.022], [4.015, 0.0, 6.022], [2.007, 7.089, 6.022], [4.015, 5.667, 6.022], [2.007, 1.422, 6.022], [8.044, 4.121, 7.922], [4.02, 4.186, 7.974], [0.03, 9.889, 7.995], [3.722, 9.901, 7.992], [5.937, 8.665, 7.943], [2.039, 2.815, 8.015], [6.02, 2.76, 8.163], [1.911, 8.219, 8.286], [0.362, 5.862, 9.533], [6.055, 6.636, 9.46], [4.456, 8.352, 9.948], [3.71, 5.705, 9.991], [0.16, 11.359, 9.951], [3.786, 11.002, 10.215], [5.857, 1.084, 10.098], [2.473, 2.418, 10.449], [4.714, 3.367, 10.488], [1.952, 7.251, 10.572], [1.27, 9.405, 11.402], [6.596, 5.445, 11.455], [5.942, 9.185, 11.574], [1.909, 0.456, 11.642], [0.824, 5.453, 12.237], [3.485, 9.562, 12.306], [4.215, 6.939, 12.29], [1.239, 3.046, 12.403], [6.991, 11.335, 12.192], [7.858, 7.722, 12.506], [5.942, 2.21, 12.406], [4.701, 4.531, 12.63], [3.639, 2.393, 13.424], [1.046, 10.037, 13.712], [2.676, 5.116, 13.765], [2.114, 7.649, 13.723], [0.287, 1.273, 13.869], [4.567, 11.362, 13.751], [7.14, 3.976, 13.72], [5.547, 8.784, 13.834], [6.288, 6.373, 13.938], [5.935, 1.922, 14.937], [4.952, 4.407, 15.118], [3.292, 9.494, 15.094], [2.365, 0.644, 15.045], [4.106, 6.954, 15.127], [1.41, 3.224, 15.09], [6.836, 10.729, 15.041], [7.733, 8.264, 15.188], [0.542, 5.786, 15.079], [6.353, 6.337, 16.496], [2.78, 5.091, 16.475], [7.216, 3.839, 16.431], [5.465, 8.862, 16.482], [1.89, 7.61, 16.478], [4.626, 11.396, 16.43], [1.05, 10.121, 16.462], [3.663, 2.533, 16.393], [0.093, 1.315, 16.449], [4.129, 6.965, 17.812], [0.542, 5.718, 17.773], [5.008, 4.458, 17.815], [3.245, 9.498, 17.786], [7.697, 8.238, 17.819], [2.356, 0.68, 17.722], [6.809, 10.753, 17.778], [1.451, 3.192, 17.765], [5.909, 1.954, 17.762], [1.898, 7.609, 19.172], [6.364, 6.341, 19.223], [2.762, 5.085, 19.142], [1.003, 10.128, 19.135], [5.455, 8.87, 19.139], [0.11, 1.313, 19.129], [4.574, 11.384, 19.147], [7.261, 3.823, 19.129], [3.689, 2.573, 19.113], [7.68, 8.211, 20.515], [4.12, 6.978, 20.52], [0.55, 5.707, 20.514], [6.817, 10.75, 20.481], [3.237, 9.512, 20.517], [5.892, 1.938, 20.479], [2.362, 0.702, 20.428], [5.028, 4.48, 20.515], [1.451, 3.193, 20.5]]}}, {"contact_face": "(110)", "contact_strains_percent": [-0.4, -0.6], "area_angstrom2": 91.0, "formula": "Al28As52Ga25Rh89", "electron_barrier_eV": 1.04, "hole_barrier_eV": 0.7, "interface_energy_J_per_m2": -0.11, "k_mesh": [4, 2, 1], "largest_force_eV_per_angstrom": 0.048, "relaxation_settled": true, "thickest_mixed_layer_angstrom": 4.5, "contact_atoms": 89, "contact_atoms_over_3.6_angstrom_from_the_semiconductors": 33, "structure_from_the_learned_potential": {"lattice_angstrom": [[8.029, 0.0, 0.0], [0.0, 11.333, 0.0], [-3.211, 4.705, 38.369]], "species": ["Rh", "Rh", "Rh", "Rh", "Rh", "Rh", "Rh", "Rh", "Rh", "Rh", "Rh", "Rh", "Rh", "Rh", "Rh", "Rh", "Rh", "Rh", "As", "Al", "Ga", "Al", "Al", "Rh", "Al", "As", "As", "Rh", "Rh", "Rh", "Rh", "Rh", "Ga", "Rh", "Ga", "Rh", "Ga", "As", "As", "Rh", "As", "As", "Ga", "As", "As", "Al", "Al", "As", "Al", "Al", "As", "As", "Ga", "As", "Ga", "As", "Ga", "As", "Ga", "As", "Al", "Al", "Al", "Al", "As", "As", "As", "As", "Ga", "As", "Ga", "As", "Ga", "As", "Ga", "As", "Al", "Al", "Al", "Al", "As", "As", "As", "As", "Ga", "As", "Ga", "As", "Ga", "As", "Ga", "As", "Al", "Al", "Al", "Al", "As", "As", "As", "As", "Ga", "As", "Ga", "As", "Ga", "As", "Ga", "As", "As", "As", "Al", "As", "Al", "Al", "As", "Al", "As", "As", "Ga", "Rh", "Rh", "Ga", "Rh", "Ga", "As", "Ga", "Rh", "Al", "Rh", "As", "Rh", "Rh", "Rh", "Rh", "Rh", "Rh", "Al", "Al", "As", "As", "As", "Rh", "Rh", "Rh", "Rh", "Rh", "Rh", "Al", "As", "Rh", "Rh", "Rh", "Rh", "Rh", "Rh", "Rh", "Rh", "Rh", "Rh", "Rh", "Rh", "Rh", "Rh", "Rh", "Rh", "Rh", "Rh", "Rh", "Rh", "Rh", "Rh", "Rh", "Rh", "Rh", "Rh", "Rh", "Rh", "Rh", "Rh", "Rh", "Rh", "Rh", "Rh", "Rh", "Rh", "Rh", "Rh", "Rh", "Rh", "Rh", "Rh", "Rh", "Rh", "Rh"], "cartesian_positions_angstrom": [[7.763, 10.368, -16.032], [2.438, 10.376, -16.001], [2.432, 6.589, -16.001], [7.783, 2.849, -15.964], [5.106, 10.388, -15.975], [5.092, 2.824, -16.008], [5.076, 6.602, -15.962], [7.762, 6.563, -15.943], [2.411, 2.83, -15.916], [1.091, 8.479, -14.678], [6.466, 8.5, -14.629], [1.04, 0.933, -14.58], [6.506, 0.944, -14.53], [1.066, 4.703, -14.445], [3.756, 0.833, -14.378], [6.442, 4.671, -14.358], [3.747, 4.675, -14.369], [3.778, 8.693, -14.16], [5.218, 2.714, -13.586], [2.467, 6.675, -13.521], [5.103, 6.672, -13.407], [2.157, 2.737, -13.32], [7.824, 6.838, -13.239], [7.859, 10.316, -13.2], [5.354, 10.492, -13.271], [2.281, 10.492, -13.385], [7.818, 3.79, -12.498], [7.96, 1.423, -12.011], [1.474, 8.402, -11.916], [6.145, 8.534, -11.856], [1.398, 5.464, -11.696], [3.936, 1.891, -11.745], [3.874, 4.403, -11.769], [6.436, 5.563, -11.635], [3.813, 9.003, -11.335], [2.196, 10.978, -11.03], [7.798, 10.116, -10.73], [1.745, 1.999, -10.573], [6.05, 1.652, -10.372], [3.925, 6.107, -10.127], [1.801, 7.131, -9.901], [5.995, 7.201, -9.859], [7.932, 5.528, -9.668], [3.895, 0.562, -9.47], [0.05, 10.051, -8.158], [5.932, 2.841, -8.124], [2.154, 2.807, -8.128], [4.016, 4.474, -8.243], [1.984, 8.583, -7.928], [6.166, 8.598, -7.875], [4.086, 9.856, -7.973], [8.046, 4.055, -7.843], [8.029, 0.0, -6.022], [6.022, 7.089, -6.022], [8.029, 5.667, -6.022], [6.022, 1.422, -6.022], [4.015, 0.0, -6.022], [2.007, 7.089, -6.022], [4.015, 5.667, -6.022], [2.007, 1.422, -6.022], [6.022, 8.5, -4.015], [6.022, 2.833, -4.015], [2.007, 8.5, -4.015], [2.007, 2.833, -4.015], [8.029, 9.911, -4.015], [8.029, 4.245, -4.015], [4.015, 9.911, -4.015], [4.015, 4.245, -4.015], [8.029, 0.0, -2.007], [6.022, 7.089, -2.007], [8.029, 5.667, -2.007], [6.022, 1.422, -2.007], [4.015, 0.0, -2.007], [2.007, 7.089, -2.007], [4.015, 5.667, -2.007], [2.007, 1.422, -2.007], [6.022, 8.5, 0.0], [6.022, 2.833, 0.0], [2.007, 8.5, 0.0], [2.007, 2.833, 0.0], [8.029, 9.911, 0.0], [8.029, 4.245, 0.0], [4.015, 9.911, 0.0], [4.015, 4.245, 0.0], [8.029, 0.0, 2.007], [6.022, 7.089, 2.007], [8.029, 5.667, 2.007], [6.022, 1.422, 2.007], [4.015, 0.0, 2.007], [2.007, 7.089, 2.007], [4.015, 5.667, 2.007], [2.007, 1.422, 2.007], [6.022, 8.5, 4.015], [6.022, 2.833, 4.015], [2.007, 8.5, 4.015], [2.007, 2.833, 4.015], [8.029, 9.911, 4.015], [8.029, 4.245, 4.015], [4.015, 9.911, 4.015], [4.015, 4.245, 4.015], [8.029, 0.0, 6.022], [6.022, 7.089, 6.022], [8.029, 5.667, 6.022], [6.022, 1.422, 6.022], [4.015, 0.0, 6.022], [2.007, 7.089, 6.022], [4.015, 5.667, 6.022], [2.007, 1.422, 6.022], [3.881, 4.305, 8.028], [7.929, 4.242, 7.981], [1.878, 2.819, 8.014], [3.906, 10.041, 8.231], [5.953, 8.65, 8.004], [1.903, 8.714, 7.772], [7.95, 10.086, 8.194], [5.879, 2.928, 7.856], [2.929, 1.973, 10.082], [6.19, 1.776, 9.992], [4.382, 4.366, 10.483], [1.405, 8.97, 10.124], [5.017, 8.786, 10.392], [7.646, 4.616, 10.403], [8.515, 2.085, 10.642], [8.863, 11.025, 11.32], [7.284, 8.13, 10.782], [4.175, 11.06, 11.001], [5.924, 6.169, 11.348], [1.966, 3.78, 11.576], [0.86, 6.454, 11.428], [3.097, 7.563, 11.229], [6.456, 11.679, 11.847], [6.149, 3.199, 11.948], [2.616, 1.096, 12.402], [3.348, 5.585, 12.504], [8.162, 9.146, 12.797], [3.046, 9.489, 12.658], [5.646, 9.475, 12.885], [8.222, 1.916, 13.094], [0.99, 5.373, 13.487], [5.516, 5.139, 13.42], [4.442, 2.344, 13.584], [2.201, 3.396, 14.03], [4.645, 7.54, 14.114], [1.849, 7.522, 14.214], [4.512, 11.321, 14.165], [7.353, 3.828, 14.397], [7.288, 11.262, 14.345], [1.828, 11.122, 14.38], [7.155, 7.685, 14.56], [5.918, 1.895, 15.562], [3.235, 9.406, 15.629], [5.833, 9.441, 15.673], [3.2, 5.597, 15.622], [8.572, 9.388, 15.686], [8.615, 1.814, 15.677], [8.557, 5.715, 15.809], [5.86, 5.674, 15.718], [3.242, 1.804, 15.79], [4.557, 3.756, 17.01], [4.566, 11.308, 17.048], [4.546, 7.514, 17.026], [1.894, 3.731, 16.992], [1.903, 11.291, 17.064], [1.917, 7.544, 16.987], [7.23, 3.753, 17.04], [7.237, 11.298, 16.999], [7.214, 7.532, 17.14], [3.228, 1.865, 18.39], [3.236, 9.42, 18.361], [3.22, 5.63, 18.341], [8.58, 1.862, 18.381], [8.587, 9.412, 18.367], [8.58, 5.634, 18.442], [5.904, 1.854, 18.334], [5.9, 9.413, 18.39], [5.89, 5.629, 18.39], [1.882, 11.302, 19.738], [1.895, 7.531, 19.661], [1.886, 3.746, 19.714], [7.239, 11.296, 19.686], [7.242, 7.524, 19.778], [7.233, 3.748, 19.709], [4.563, 11.298, 19.721], [4.559, 7.533, 19.735], [4.561, 3.744, 19.715], [8.582, 9.411, 21.074], [8.578, 5.648, 21.129], [8.578, 1.866, 21.096], [5.906, 9.422, 21.12], [5.901, 5.646, 21.098], [5.917, 1.836, 21.037], [3.215, 9.426, 21.106], [3.223, 5.65, 21.066], [3.211, 1.841, 21.09]]}, "structure_relaxed_in_r2scan": {"lattice_angstrom": [[8.029, 0.0, 0.0], [0.0, 11.333, 0.0], [-3.232, 4.653, 38.422]], "species": ["Rh", "Rh", "Rh", "Rh", "Rh", "Rh", "Rh", "Rh", "Rh", "Rh", "Rh", "Rh", "Rh", "Rh", "Rh", "Rh", "Rh", "Rh", "As", "Al", "Ga", "Al", "Al", "Rh", "Al", "As", "As", "Rh", "Rh", "Rh", "Rh", "Rh", "Ga", "Rh", "Ga", "Rh", "Ga", "As", "As", "Rh", "As", "As", "Ga", "As", "As", "Al", "Al", "As", "Al", "Al", "As", "As", "Ga", "As", "Ga", "As", "Ga", "As", "Ga", "As", "Al", "Al", "Al", "Al", "As", "As", "As", "As", "Ga", "As", "Ga", "As", "Ga", "As", "Ga", "As", "Al", "Al", "Al", "Al", "As", "As", "As", "As", "Ga", "As", "Ga", "As", "Ga", "As", "Ga", "As", "Al", "Al", "Al", "Al", "As", "As", "As", "As", "Ga", "As", "Ga", "As", "Ga", "As", "Ga", "As", "As", "As", "Al", "As", "Al", "Al", "As", "Al", "As", "As", "Ga", "Rh", "Rh", "Ga", "Rh", "Ga", "As", "Ga", "Rh", "Al", "Rh", "As", "Rh", "Rh", "Rh", "Rh", "Rh", "Rh", "Al", "Al", "As", "As", "As", "Rh", "Rh", "Rh", "Rh", "Rh", "Rh", "Al", "As", "Rh", "Rh", "Rh", "Rh", "Rh", "Rh", "Rh", "Rh", "Rh", "Rh", "Rh", "Rh", "Rh", "Rh", "Rh", "Rh", "Rh", "Rh", "Rh", "Rh", "Rh", "Rh", "Rh", "Rh", "Rh", "Rh", "Rh", "Rh", "Rh", "Rh", "Rh", "Rh", "Rh", "Rh", "Rh", "Rh", "Rh", "Rh", "Rh", "Rh", "Rh", "Rh", "Rh", "Rh", "Rh"], "cartesian_positions_angstrom": [[7.792, 10.397, -16.043], [2.474, 10.393, -16.048], [2.448, 6.611, -16.032], [7.816, 2.869, -15.996], [5.138, 10.402, -16.018], [5.125, 2.838, -16.054], [5.107, 6.626, -16.003], [7.79, 6.575, -15.97], [2.45, 2.853, -15.971], [1.107, 8.496, -14.722], [6.49, 8.532, -14.687], [1.064, 0.966, -14.641], [6.544, 0.974, -14.58], [1.091, 4.739, -14.469], [3.781, 0.87, -14.436], [6.482, 4.688, -14.38], [3.779, 4.71, -14.403], [3.797, 8.717, -14.21], [5.232, 2.728, -13.657], [2.503, 6.69, -13.554], [5.154, 6.706, -13.478], [2.186, 2.762, -13.399], [7.852, 6.868, -13.279], [7.883, 10.353, -13.251], [5.391, 10.507, -13.366], [2.316, 10.524, -13.464], [7.841, 3.814, -12.516], [7.948, 1.44, -12.038], [1.569, 8.453, -11.991], [6.186, 8.582, -11.924], [1.41, 5.507, -11.726], [3.952, 1.922, -11.791], [3.914, 4.43, -11.83], [6.438, 5.605, -11.657], [3.883, 9.115, -11.42], [2.232, 11.028, -11.112], [7.86, 10.09, -10.767], [1.759, 2.036, -10.621], [6.035, 1.682, -10.408], [3.879, 5.964, -10.016], [1.863, 7.19, -9.965], [5.857, 7.236, -9.945], [7.942, 5.523, -9.735], [3.899, 0.6, -9.497], [-0.01, 10.06, -8.166], [5.974, 2.816, -8.134], [2.18, 2.752, -8.159], [4.043, 4.401, -8.154], [1.918, 8.583, -7.931], [6.119, 8.578, -7.912], [4.026, 9.871, -7.984], [8.084, 4.07, -7.877], [8.029, 0.0, -6.022], [6.022, 7.089, -6.022], [8.029, 5.667, -6.022], [6.022, 1.422, -6.022], [4.015, 0.0, -6.022], [2.007, 7.089, -6.022], [4.015, 5.667, -6.022], [2.007, 1.422, -6.022], [6.022, 8.5, -4.015], [6.022, 2.833, -4.015], [2.007, 8.5, -4.015], [2.007, 2.833, -4.015], [8.029, 9.911, -4.015], [8.029, 4.245, -4.015], [4.015, 9.911, -4.015], [4.015, 4.245, -4.015], [8.029, 0.0, -2.007], [6.022, 7.089, -2.007], [8.029, 5.667, -2.007], [6.022, 1.422, -2.007], [4.015, 0.0, -2.007], [2.007, 7.089, -2.007], [4.015, 5.667, -2.007], [2.007, 1.422, -2.007], [6.022, 8.5, 0.0], [6.022, 2.833, 0.0], [2.007, 8.5, 0.0], [2.007, 2.833, 0.0], [8.029, 9.911, 0.0], [8.029, 4.245, 0.0], [4.015, 9.911, 0.0], [4.015, 4.245, 0.0], [8.029, 0.0, 2.007], [6.022, 7.089, 2.007], [8.029, 5.667, 2.007], [6.022, 1.422, 2.007], [4.015, 0.0, 2.007], [2.007, 7.089, 2.007], [4.015, 5.667, 2.007], [2.007, 1.422, 2.007], [6.022, 8.5, 4.015], [6.022, 2.833, 4.015], [2.007, 8.5, 4.015], [2.007, 2.833, 4.015], [8.029, 9.911, 4.015], [8.029, 4.245, 4.015], [4.015, 9.911, 4.015], [4.015, 4.245, 4.015], [8.029, 0.0, 6.022], [6.022, 7.089, 6.022], [8.029, 5.667, 6.022], [6.022, 1.422, 6.022], [4.015, 0.0, 6.022], [2.007, 7.089, 6.022], [4.015, 5.667, 6.022], [2.007, 1.422, 6.022], [3.868, 4.288, 8.017], [7.905, 4.231, 7.959], [1.862, 2.817, 8.009], [3.948, 10.018, 8.202], [5.996, 8.666, 8.0], [1.936, 8.675, 7.834], [7.986, 10.094, 8.181], [5.859, 2.914, 7.854], [2.888, 1.903, 10.084], [6.208, 1.762, 10.003], [4.345, 4.315, 10.476], [1.369, 8.967, 10.165], [5.087, 8.838, 10.458], [7.674, 4.562, 10.385], [8.514, 1.988, 10.703], [8.828, 10.962, 11.516], [7.3, 8.048, 10.755], [4.104, 11.074, 10.988], [5.907, 6.111, 11.321], [1.98, 3.705, 11.618], [0.881, 6.41, 11.4], [3.117, 7.58, 11.128], [6.374, 11.659, 11.879], [6.146, 3.208, 11.926], [2.598, 1.118, 12.501], [3.326, 5.616, 12.461], [8.184, 8.973, 12.836], [3.061, 9.443, 12.693], [5.67, 9.427, 12.911], [8.193, 1.901, 13.13], [0.971, 5.354, 13.452], [5.47, 5.132, 13.413], [4.482, 2.316, 13.588], [2.214, 3.432, 14.059], [4.638, 7.512, 14.137], [1.901, 7.487, 14.24], [4.565, 11.293, 14.148], [7.333, 3.828, 14.383], [7.327, 11.211, 14.317], [1.846, 11.115, 14.413], [7.104, 7.642, 14.622], [5.925, 1.847, 15.568], [3.23, 9.381, 15.598], [5.849, 9.44, 15.672], [3.223, 5.575, 15.619], [8.585, 9.369, 15.705], [8.618, 1.813, 15.676], [8.592, 5.666, 15.78], [5.861, 5.63, 15.727], [3.241, 1.765, 15.743], [4.574, 3.724, 17.024], [4.575, 11.276, 17.033], [4.558, 7.495, 17.035], [1.909, 3.698, 16.995], [1.905, 11.266, 17.055], [1.913, 7.524, 17.004], [7.24, 3.732, 17.026], [7.247, 11.271, 16.994], [7.239, 7.508, 17.128], [3.237, 1.829, 18.374], [3.244, 9.397, 18.36], [3.233, 5.606, 18.336], [8.585, 1.832, 18.377], [8.595, 9.394, 18.392], [8.594, 5.594, 18.412], [5.919, 1.826, 18.331], [5.911, 9.394, 18.4], [5.906, 5.599, 18.394], [1.897, 11.279, 19.746], [1.904, 7.498, 19.678], [1.902, 3.722, 19.712], [7.258, 11.28, 19.708], [7.245, 7.496, 19.77], [7.243, 3.718, 19.73], [4.575, 11.27, 19.732], [4.575, 7.514, 19.745], [4.569, 3.71, 19.734], [8.594, 9.382, 21.08], [8.592, 5.62, 21.092], [8.591, 1.839, 21.085], [5.913, 9.39, 21.119], [5.91, 5.621, 21.087], [5.915, 1.807, 21.05], [3.226, 9.395, 21.1], [3.235, 5.62, 21.049], [3.226, 1.812, 21.088]]}}, {"contact_face": "(111)", "contact_strains_percent": [-0.4, -2.6], "area_angstrom2": 91.0, "formula": "Al29As52Ga24Rh86", "electron_barrier_eV": 0.99, "hole_barrier_eV": 0.75, "interface_energy_J_per_m2": -0.02, "rough_electron_barriers_at_the_semiconductors_upper_and_lower_faces_from_the_field_in_its_middle_eV": [1.07, 0.9], "depth_of_the_deepest_atom_whose_bonding_differs_from_the_bulks_angstrom": 4.2, "k_mesh": [4, 2, 1], "largest_force_eV_per_angstrom": 0.052, "relaxation_settled": true, "thickest_mixed_layer_angstrom": 4.1, "contact_atoms": 86, "contact_atoms_over_3.6_angstrom_from_the_semiconductors": 30, "structure_from_the_learned_potential": {"lattice_angstrom": [[-8.029, 0.0, 0.0], [-4.015, -11.333, 0.0], [1.357, 5.592, 37.064]], "species": ["Rh", "Rh", "Rh", "Rh", "Rh", "Rh", "Rh", "Rh", "Rh", "Rh", "Rh", "Rh", "Rh", "Rh", "Rh", "As", "Al", "Al", "Al", "As", "Al", "Al", "Rh", "Rh", "Rh", "Rh", "Rh", "Rh", "Rh", "Rh", "Rh", "As", "Rh", "As", "As", "As", "As", "As", "Ga", "Rh", "Ga", "Ga", "Ga", "Al", "Al", "Al", "Al", "As", "As", "As", "As", "Ga", "As", "Ga", "As", "Ga", "As", "Ga", "As", "Al", "Al", "Al", "Al", "As", "As", "As", "As", "Ga", "As", "Ga", "As", "Ga", "As", "Ga", "As", "Al", "Al", "Al", "Al", "As", "As", "As", "As", "Ga", "As", "Ga", "As", "Ga", "As", "Ga", "As", "Al", "Al", "Al", "Al", "As", "As", "As", "As", "Ga", "As", "Ga", "As", "Ga", "As", "Ga", "As", "As", "Al", "As", "As", "Al", "Al", "As", "Al", "Rh", "Ga", "As", "As", "Rh", "As", "Rh", "Ga", "Rh", "As", "Ga", "Al", "Rh", "Ga", "Rh", "Rh", "Rh", "Rh", "Rh", "Rh", "Rh", "Rh", "Rh", "Al", "As", "Al", "Rh", "As", "Al", "As", "As", "Rh", "Rh", "Rh", "Rh", "Rh", "Rh", "Rh", "Rh", "Rh", "Rh", "Rh", "Rh", "Rh", "Rh", "Rh", "Rh", "Rh", "Rh", "Rh", "Rh", "Rh", "Rh", "Rh", "Rh", "Rh", "Rh", "Rh", "Rh", "Rh", "Rh", "Rh", "Rh", "Rh", "Rh", "Rh", "Rh", "Rh", "Rh", "Rh", "Rh", "Rh", "Rh", "Rh", "Rh", "Rh"], "cartesian_positions_angstrom": [[-1.911, -3.436, -15.131], [-9.973, -7.912, -14.935], [-8.661, -10.153, -15.13], [-3.301, -1.106, -15.159], [-11.251, -10.143, -15.087], [-0.567, -1.091, -15.118], [-5.948, -5.653, -15.12], [-4.614, -7.92, -14.944], [-3.264, -5.633, -15.105], [-8.604, -5.676, -15.059], [-4.568, -3.357, -15.06], [-7.272, -3.358, -15.053], [-5.926, -10.159, -15.047], [-5.952, -1.092, -14.949], [-7.251, -7.912, -14.938], [-2.112, -1.974, -13.281], [-7.46, -10.967, -13.145], [-5.839, -3.949, -13.071], [-8.505, -4.257, -12.996], [-8.639, -8.554, -12.91], [-4.328, -10.707, -12.998], [-10.096, -6.33, -12.911], [-3.257, -8.447, -12.318], [-4.664, -6.193, -12.906], [-7.594, -1.864, -12.756], [-9.778, -10.696, -12.302], [-2.969, -4.066, -12.468], [-4.545, -1.768, -12.559], [-6.136, -9.019, -12.494], [-7.469, -6.421, -12.462], [-1.812, -0.587, -11.36], [-5.063, -7.515, -10.982], [-6.997, -3.916, -10.739], [-6.275, -1.565, -10.847], [-1.258, -2.955, -10.778], [-4.783, -4.829, -10.794], [-6.412, -9.821, -10.113], [-10.52, -9.525, -10.246], [-8.277, -5.981, -10.155], [-3.485, -2.864, -10.002], [-4.215, -0.108, -10.292], [-8.168, 0.116, -9.712], [-2.649, -5.318, -9.51], [-6.324, -3.068, -8.295], [-9.925, -8.497, -8.019], [-5.874, -8.462, -8.048], [-2.264, -2.698, -7.908], [-7.912, -7.138, -8.01], [-4.436, -1.354, -8.096], [-3.842, -7.042, -7.987], [-8.189, -1.469, -7.868], [-8.029, -5.667, -6.022], [-10.037, -9.911, -6.022], [-4.015, -5.667, -6.022], [-6.022, -9.911, -6.022], [-4.015, 0.0, -6.022], [-6.022, -4.245, -6.022], [0.0, 0.0, -6.022], [-2.007, -4.245, -6.022], [-10.037, -8.5, -4.015], [-6.022, -8.5, -4.015], [-6.022, -2.833, -4.015], [-2.007, -2.833, -4.015], [-8.029, -7.089, -4.015], [-4.015, -7.089, -4.015], [-4.015, -1.422, -4.015], [-8.029, -1.422, -4.015], [-8.029, -5.667, -2.007], [-10.037, -9.911, -2.007], [-4.015, -5.667, -2.007], [-6.022, -9.911, -2.007], [-4.015, 0.0, -2.007], [-6.022, -4.245, -2.007], [0.0, 0.0, -2.007], [-2.007, -4.245, -2.007], [-10.037, -8.5, 0.0], [-6.022, -8.5, 0.0], [-6.022, -2.833, 0.0], [-2.007, -2.833, 0.0], [-8.029, -7.089, 0.0], [-4.015, -7.089, 0.0], [-4.015, -1.422, 0.0], [-8.029, -1.422, 0.0], [-8.029, -5.667, 2.007], [-10.037, -9.911, 2.007], [-4.015, -5.667, 2.007], [-6.022, -9.911, 2.007], [-4.015, 0.0, 2.007], [-6.022, -4.245, 2.007], [0.0, 0.0, 2.007], [-2.007, -4.245, 2.007], [-10.037, -8.5, 4.015], [-6.022, -8.5, 4.015], [-6.022, -2.833, 4.015], [-2.007, -2.833, 4.015], [-8.029, -7.089, 4.015], [-4.015, -7.089, 4.015], [-4.015, -1.422, 4.015], [-8.029, -1.422, 4.015], [-8.029, -5.667, 6.022], [-10.037, -9.911, 6.022], [-4.015, -5.667, 6.022], [-6.022, -9.911, 6.022], [-4.015, 0.0, 6.022], [-6.022, -4.245, 6.022], [0.0, 0.0, 6.022], [-2.007, -4.245, 6.022], [-7.902, -7.141, 7.973], [-9.972, -8.359, 7.761], [-3.917, -6.93, 8.082], [-8.237, -1.468, 8.169], [-2.242, -2.978, 8.091], [-5.867, -8.532, 8.041], [-4.058, -1.273, 8.187], [-6.077, -2.754, 8.142], [-3.622, -4.808, 9.618], [-7.351, -7.046, 10.559], [-6.052, -4.934, 9.762], [-9.476, -9.761, 9.769], [-9.754, -7.146, 9.904], [-5.772, -9.884, 10.153], [-0.835, -0.777, 10.613], [-7.885, -3.007, 10.604], [-3.786, -0.012, 10.428], [-1.54, -4.901, 10.744], [-3.981, -6.974, 10.89], [-2.91, -2.312, 10.842], [-5.393, -2.921, 10.835], [-6.314, -0.581, 11.005], [-3.429, -9.52, 11.119], [-7.041, -5.197, 12.358], [-8.554, -8.933, 11.859], [-5.766, -8.21, 12.072], [-3.107, -4.11, 12.582], [-7.241, -1.998, 12.875], [-9.728, -6.444, 12.779], [-4.448, -1.549, 12.965], [-1.898, -1.55, 13.105], [-0.395, 0.365, 13.039], [-7.502, -7.344, 13.479], [-7.264, -10.64, 13.152], [-9.949, -10.79, 13.268], [-8.831, -3.823, 13.426], [-4.472, -6.221, 13.35], [-2.784, -8.537, 13.254], [-5.446, -3.674, 13.314], [-5.913, -6.888, 15.329], [-7.258, -4.629, 15.242], [-4.595, -9.129, 14.83], [-7.281, -9.143, 15.25], [-8.659, -6.868, 15.475], [-3.23, -2.323, 15.319], [-1.949, -4.633, 15.352], [-1.891, -0.039, 15.319], [-4.571, -0.086, 15.389], [-5.918, -2.315, 15.36], [-4.561, -4.61, 15.357], [-8.609, -2.308, 15.388], [-7.279, -0.086, 15.428], [-3.227, -6.912, 15.379], [-9.935, -9.177, 15.45], [-8.566, -9.894, 17.605], [-11.302, -9.888, 17.549], [-5.913, -0.826, 17.628], [-5.905, -9.877, 17.479], [-0.574, -0.826, 17.617], [-7.247, -3.09, 17.526], [-3.233, -0.826, 17.554], [-1.927, -3.085, 17.552], [-8.61, -5.334, 17.565], [-4.578, -3.084, 17.601], [-3.248, -5.37, 17.62], [-9.927, -7.646, 17.658], [-5.91, -5.356, 17.541], [-4.571, -7.632, 17.526], [-7.263, -7.622, 17.598], [-9.928, -10.619, 19.788], [-4.574, -10.653, 19.737], [-7.254, -1.589, 19.8], [-7.252, -10.632, 19.762], [-1.912, -1.578, 19.845], [-8.593, -3.809, 19.699], [-4.568, -1.582, 19.784], [-3.23, -3.833, 19.792], [-9.907, -6.09, 19.816], [-5.924, -3.829, 19.79], [-4.588, -6.093, 19.781], [-3.268, -8.377, 19.749], [-7.27, -6.086, 19.734], [-5.904, -8.376, 19.691], [-8.565, -8.355, 19.824]]}, "structure_relaxed_in_r2scan": {"lattice_angstrom": [[-8.029, 0.0, 0.0], [-4.015, -11.333, 0.0], [1.344, 5.524, 37.109]], "species": ["Rh", "Rh", "Rh", "Rh", "Rh", "Rh", "Rh", "Rh", "Rh", "Rh", "Rh", "Rh", "Rh", "Rh", "Rh", "As", "Al", "Al", "Al", "As", "Al", "Al", "Rh", "Rh", "Rh", "Rh", "Rh", "Rh", "Rh", "Rh", "Rh", "As", "Rh", "As", "As", "As", "As", "As", "Ga", "Rh", "Ga", "Ga", "Ga", "Al", "Al", "Al", "Al", "As", "As", "As", "As", "Ga", "As", "Ga", "As", "Ga", "As", "Ga", "As", "Al", "Al", "Al", "Al", "As", "As", "As", "As", "Ga", "As", "Ga", "As", "Ga", "As", "Ga", "As", "Al", "Al", "Al", "Al", "As", "As", "As", "As", "Ga", "As", "Ga", "As", "Ga", "As", "Ga", "As", "Al", "Al", "Al", "Al", "As", "As", "As", "As", "Ga", "As", "Ga", "As", "Ga", "As", "Ga", "As", "As", "Al", "As", "As", "Al", "Al", "As", "Al", "Rh", "Ga", "As", "As", "Rh", "As", "Rh", "Ga", "Rh", "As", "Ga", "Al", "Rh", "Ga", "Rh", "Rh", "Rh", "Rh", "Rh", "Rh", "Rh", "Rh", "Rh", "Al", "As", "Al", "Rh", "As", "Al", "As", "As", "Rh", "Rh", "Rh", "Rh", "Rh", "Rh", "Rh", "Rh", "Rh", "Rh", "Rh", "Rh", "Rh", "Rh", "Rh", "Rh", "Rh", "Rh", "Rh", "Rh", "Rh", "Rh", "Rh", "Rh", "Rh", "Rh", "Rh", "Rh", "Rh", "Rh", "Rh", "Rh", "Rh", "Rh", "Rh", "Rh", "Rh", "Rh", "Rh", "Rh", "Rh", "Rh", "Rh", "Rh", "Rh"], "cartesian_positions_angstrom": [[-1.907, -3.407, -15.138], [-9.964, -7.881, -14.981], [-8.642, -10.138, -15.121], [-3.278, -1.077, -15.156], [-11.248, -10.117, -15.096], [-0.547, -1.057, -15.132], [-5.93, -5.618, -15.105], [-4.597, -7.886, -14.963], [-3.263, -5.609, -15.09], [-8.586, -5.644, -15.062], [-4.561, -3.33, -15.049], [-7.253, -3.34, -15.063], [-5.914, -10.135, -15.068], [-5.934, -1.068, -14.959], [-7.239, -7.88, -14.969], [-2.069, -1.942, -13.284], [-7.396, -10.912, -13.141], [-5.835, -3.909, -13.052], [-8.516, -4.212, -13.014], [-8.662, -8.527, -12.968], [-4.329, -10.672, -13.012], [-10.111, -6.301, -12.92], [-3.249, -8.426, -12.35], [-4.689, -6.177, -12.888], [-7.571, -1.826, -12.79], [-9.747, -10.643, -12.331], [-2.989, -4.024, -12.52], [-4.528, -1.692, -12.557], [-6.122, -8.916, -12.54], [-7.528, -6.396, -12.487], [-1.772, -0.575, -11.366], [-5.023, -7.515, -10.946], [-7.07, -3.934, -10.77], [-6.294, -1.576, -10.846], [-1.291, -2.96, -10.776], [-4.849, -4.825, -10.791], [-6.432, -9.806, -10.159], [-10.49, -9.507, -10.279], [-8.365, -5.955, -10.159], [-3.49, -2.919, -9.966], [-4.186, -0.171, -10.348], [-8.18, 0.175, -9.694], [-2.716, -5.354, -9.479], [-6.36, -3.057, -8.314], [-9.887, -8.51, -8.022], [-5.873, -8.476, -8.066], [-2.296, -2.687, -7.882], [-7.892, -7.122, -8.019], [-4.468, -1.352, -8.128], [-3.83, -7.08, -7.951], [-8.22, -1.456, -7.875], [-8.029, -5.667, -6.022], [-10.037, -9.911, -6.022], [-4.015, -5.667, -6.022], [-6.022, -9.911, -6.022], [-4.015, 0.0, -6.022], [-6.022, -4.245, -6.022], [0.0, 0.0, -6.022], [-2.007, -4.245, -6.022], [-10.037, -8.5, -4.015], [-6.022, -8.5, -4.015], [-6.022, -2.833, -4.015], [-2.007, -2.833, -4.015], [-8.029, -7.089, -4.015], [-4.015, -7.089, -4.015], [-4.015, -1.422, -4.015], [-8.029, -1.422, -4.015], [-8.029, -5.667, -2.007], [-10.037, -9.911, -2.007], [-4.015, -5.667, -2.007], [-6.022, -9.911, -2.007], [-4.015, 0.0, -2.007], [-6.022, -4.245, -2.007], [0.0, 0.0, -2.007], [-2.007, -4.245, -2.007], [-10.037, -8.5, 0.0], [-6.022, -8.5, 0.0], [-6.022, -2.833, 0.0], [-2.007, -2.833, 0.0], [-8.029, -7.089, 0.0], [-4.015, -7.089, 0.0], [-4.015, -1.422, 0.0], [-8.029, -1.422, 0.0], [-8.029, -5.667, 2.007], [-10.037, -9.911, 2.007], [-4.015, -5.667, 2.007], [-6.022, -9.911, 2.007], [-4.015, 0.0, 2.007], [-6.022, -4.245, 2.007], [0.0, 0.0, 2.007], [-2.007, -4.245, 2.007], [-10.037, -8.5, 4.015], [-6.022, -8.5, 4.015], [-6.022, -2.833, 4.015], [-2.007, -2.833, 4.015], [-8.029, -7.089, 4.015], [-4.015, -7.089, 4.015], [-4.015, -1.422, 4.015], [-8.029, -1.422, 4.015], [-8.029, -5.667, 6.022], [-10.037, -9.911, 6.022], [-4.015, -5.667, 6.022], [-6.022, -9.911, 6.022], [-4.015, 0.0, 6.022], [-6.022, -4.245, 6.022], [0.0, 0.0, 6.022], [-2.007, -4.245, 6.022], [-7.971, -7.145, 7.97], [-10.059, -8.348, 7.798], [-4.051, -7.024, 7.988], [-8.092, -1.349, 8.166], [-2.014, -2.838, 8.006], [-5.975, -8.57, 8.05], [-3.963, -1.306, 8.194], [-6.011, -2.75, 8.117], [-3.917, -5.086, 9.472], [-7.437, -6.969, 10.659], [-6.216, -4.937, 9.781], [-9.537, -9.68, 9.832], [-9.705, -6.979, 9.902], [-5.748, -9.781, 10.2], [-0.757, -0.675, 10.683], [-7.88, -2.956, 10.621], [-3.763, 0.109, 10.365], [-1.672, -4.497, 10.046], [-3.865, -6.876, 11.049], [-2.867, -2.109, 10.855], [-5.37, -2.928, 10.71], [-6.25, -0.576, 11.07], [-3.444, -9.462, 11.212], [-6.944, -5.248, 12.489], [-8.541, -8.938, 11.893], [-5.777, -8.116, 12.068], [-3.088, -4.205, 12.184], [-7.228, -2.117, 12.86], [-9.749, -6.48, 12.865], [-4.451, -1.544, 12.842], [-1.909, -1.637, 13.144], [-0.352, 0.238, 13.117], [-7.518, -7.407, 13.533], [-7.252, -10.674, 13.176], [-9.939, -10.793, 13.294], [-8.904, -3.949, 13.326], [-4.476, -6.193, 13.419], [-2.804, -8.544, 13.348], [-5.288, -3.676, 13.325], [-5.93, -6.912, 15.36], [-7.275, -4.644, 15.292], [-4.604, -9.168, 14.876], [-7.28, -9.177, 15.275], [-8.658, -6.908, 15.509], [-3.236, -2.344, 15.348], [-1.947, -4.65, 15.319], [-1.9, -0.074, 15.326], [-4.577, -0.107, 15.414], [-5.922, -2.347, 15.342], [-4.575, -4.626, 15.406], [-8.605, -2.351, 15.371], [-7.273, -0.112, 15.461], [-3.237, -6.928, 15.41], [-9.948, -9.212, 15.503], [-8.571, -9.924, 17.63], [-11.301, -9.929, 17.617], [-5.912, -0.858, 17.65], [-5.905, -9.915, 17.52], [-0.58, -0.874, 17.621], [-7.242, -3.12, 17.544], [-3.237, -0.86, 17.603], [-1.933, -3.121, 17.552], [-8.61, -5.371, 17.597], [-4.583, -3.113, 17.63], [-3.245, -5.399, 17.62], [-9.93, -7.677, 17.689], [-5.924, -5.391, 17.582], [-4.576, -7.675, 17.552], [-7.265, -7.662, 17.639], [-9.933, -10.662, 19.827], [-4.585, -10.693, 19.779], [-7.263, -1.624, 19.835], [-7.255, -10.663, 19.801], [-1.914, -1.61, 19.879], [-8.597, -3.844, 19.73], [-4.575, -1.62, 19.838], [-3.225, -3.866, 19.807], [-9.915, -6.121, 19.842], [-5.931, -3.863, 19.822], [-4.592, -6.125, 19.804], [-3.267, -8.411, 19.796], [-7.271, -6.12, 19.787], [-5.908, -8.411, 19.738], [-8.573, -8.392, 19.862]]}}, {"contact_face": "(111)", "contact_strains_percent": [3.0, -3.6], "area_angstrom2": 68.3, "formula": "Al21As39Ga21Rh64", "electron_barrier_eV": 0.77, "hole_barrier_eV": 0.97, "interface_energy_J_per_m2": -0.09, "k_mesh": [4, 4, 1], "largest_force_eV_per_angstrom": 0.07, "relaxation_settled": true, "thickest_mixed_layer_angstrom": 2.6, "contact_atoms": 64, "contact_atoms_over_3.6_angstrom_from_the_semiconductors": 25, "structure_from_the_learned_potential": {"lattice_angstrom": [[4.015, 5.667, 0.0], [-8.029, 5.667, 0.0], [2.775, -1.289, 39.106]], "species": ["Rh", "Rh", "Rh", "Rh", "Rh", "Rh", "Rh", "Rh", "Rh", "Rh", "Rh", "Al", "Al", "Rh", "Rh", "Al", "Rh", "Rh", "Rh", "Rh", "Rh", "Rh", "As", "As", "Ga", "As", "Rh", "Ga", "As", "As", "Ga", "As", "Ga", "Ga", "Al", "Al", "Al", "As", "As", "As", "Ga", "As", "Ga", "As", "Ga", "As", "Al", "Al", "Al", "As", "As", "As", "Ga", "As", "Ga", "As", "Ga", "As", "Al", "Al", "Al", "As", "As", "As", "Ga", "As", "Ga", "As", "Ga", "As", "Al", "Al", "Al", "As", "As", "As", "Ga", "As", "Ga", "As", "Ga", "As", "As", "As", "Al", "As", "Al", "Al", "Ga", "Ga", "As", "As", "Ga", "As", "Rh", "Rh", "Ga", "Rh", "As", "As", "Rh", "Rh", "Rh", "Rh", "Rh", "Al", "Rh", "Rh", "As", "Al", "Rh", "Al", "Rh", "Rh", "Rh", "Rh", "Rh", "Rh", "Rh", "Rh", "Rh", "Rh", "Rh", "Rh", "Rh", "Rh", "Rh", "Rh", "Rh", "Rh", "Rh", "Rh", "Rh", "Rh", "Rh", "Rh", "Rh", "Rh", "Rh", "Rh", "Rh", "Rh", "Rh", "Rh", "Rh"], "cartesian_positions_angstrom": [[2.384, 6.415, -16.383], [-2.313, 5.896, -16.372], [-7.072, 5.363, -16.355], [-4.865, 6.946, -16.354], [0.216, 4.856, -16.326], [0.616, 2.29, -16.369], [-2.001, 3.335, -16.345], [-4.516, 4.359, -16.312], [-2.683, 8.483, -16.289], [-0.134, 7.45, -16.303], [-5.262, 9.52, -16.268], [-0.939, 2.194, -14.356], [-6.351, 6.671, -14.27], [-3.814, 5.818, -14.181], [3.43, 5.347, -14.165], [-1.657, 7.301, -14.192], [-4.22, 8.354, -14.072], [0.888, 6.213, -14.074], [-1.347, 4.741, -14.071], [-3.485, 3.139, -14.004], [1.17, 3.488, -13.955], [-2.011, 9.865, -13.817], [0.15, 4.813, -12.273], [-4.203, 4.55, -12.265], [1.674, 7.631, -12.198], [-3.712, 10.087, -12.169], [0.227, 1.334, -12.147], [-5.592, 8.224, -12.072], [-2.01, 7.231, -10.304], [-5.947, 7.082, -9.976], [-3.866, 5.689, -9.996], [1.975, 7.078, -9.896], [-0.128, 5.753, -9.922], [-4.014, 11.352, -9.934], [-1.991, 8.372, -8.129], [-6.017, 8.542, -7.994], [-2.032, 2.903, -7.956], [-4.057, 4.227, -8.039], [-0.007, 4.236, -8.025], [-3.968, 9.869, -8.021], [-4.015, 5.667, -6.022], [-2.007, 7.089, -6.022], [4.015, 5.667, -6.022], [-6.022, 7.089, -6.022], [0.0, 5.667, -6.022], [-2.007, 1.422, -6.022], [-2.007, 8.5, -4.015], [2.007, 2.833, -4.015], [-2.007, 2.833, -4.015], [-4.015, 4.245, -4.015], [-4.015, 9.911, -4.015], [0.0, 4.245, -4.015], [-4.015, 5.667, -2.007], [-2.007, 7.089, -2.007], [4.015, 5.667, -2.007], [-6.022, 7.089, -2.007], [0.0, 5.667, -2.007], [-2.007, 1.422, -2.007], [-2.007, 8.5, 0.0], [-6.022, 8.5, 0.0], [-2.007, 2.833, 0.0], [-4.015, 4.245, 0.0], [-4.015, 9.911, 0.0], [0.0, 4.245, 0.0], [-4.015, 5.667, 2.007], [-2.007, 7.089, 2.007], [4.015, 5.667, 2.007], [-6.022, 7.089, 2.007], [0.0, 5.667, 2.007], [-2.007, 1.422, 2.007], [-2.007, 8.5, 4.015], [-6.022, 8.5, 4.015], [-2.007, 2.833, 4.015], [-4.015, 4.245, 4.015], [-4.015, 9.911, 4.015], [0.0, 4.245, 4.015], [-4.015, 5.667, 6.022], [-2.007, 7.089, 6.022], [4.015, 5.667, 6.022], [-6.022, 7.089, 6.022], [0.0, 5.667, 6.022], [-2.007, 1.422, 6.022], [-4.024, 4.202, 7.969], [-3.98, 9.905, 8.035], [-1.958, 2.916, 7.885], [0.019, 4.324, 8.074], [-5.986, 8.53, 8.031], [-2.032, 8.464, 8.076], [-3.834, 5.579, 9.97], [-0.999, 5.222, 10.173], [-2.017, 1.883, 10.09], [-5.477, 7.392, 10.197], [-4.297, 10.017, 10.507], [-2.078, 7.516, 10.437], [0.102, 7.21, 11.539], [2.681, 6.079, 11.734], [-6.891, 6.375, 11.81], [-1.46, 3.419, 11.827], [-3.956, 4.036, 11.948], [0.644, 4.705, 12.055], [-3.892, 8.138, 12.073], [-5.243, 5.421, 13.596], [-1.273, 8.336, 13.692], [2.184, 4.423, 13.878], [-0.586, 5.688, 13.892], [-3.027, 6.606, 14.033], [1.59, 7.231, 13.968], [0.122, 0.711, 13.994], [-3.335, 9.602, 14.01], [-5.764, 7.712, 14.142], [-2.883, 4.141, 14.074], [-0.352, 3.171, 14.167], [-4.695, 6.593, 16.148], [-0.006, 7.124, 16.091], [-2.541, 8.162, 16.112], [0.411, 4.553, 16.163], [2.558, 6.069, 16.172], [-6.893, 5.086, 16.176], [-4.391, 4.031, 16.174], [-1.84, 2.977, 16.219], [-2.156, 5.56, 16.215], [0.739, 1.974, 16.252], [-5.086, 9.168, 16.246], [-3.719, 5.41, 18.383], [-4.075, 7.99, 18.359], [1.376, 3.37, 18.385], [-1.161, 4.383, 18.373], [-1.914, 9.55, 18.38], [-4.442, 10.581, 18.378], [1.009, 5.952, 18.389], [-1.544, 6.97, 18.362], [-6.266, 6.457, 18.423], [-0.844, 1.811, 18.4], [-3.413, 2.844, 18.388], [-3.074, 6.814, 20.541], [-3.484, 9.369, 20.595], [2.027, 4.771, 20.577], [-0.522, 5.805, 20.564], [-5.282, 5.271, 20.576], [0.198, 0.64, 20.55], [1.644, 7.343, 20.594], [-0.926, 8.361, 20.559], [-5.663, 7.858, 20.575], [-0.195, 3.224, 20.529], [-2.738, 4.247, 20.594]]}, "structure_relaxed_in_r2scan": {"lattice_angstrom": [[4.015, 5.667, 0.0], [-8.029, 5.667, 0.0], [2.788, -1.299, 39.108]], "species": ["Rh", "Rh", "Rh", "Rh", "Rh", "Rh", "Rh", "Rh", "Rh", "Rh", "Rh", "Al", "Al", "Rh", "Rh", "Al", "Rh", "Rh", "Rh", "Rh", "Rh", "Rh", "As", "As", "Ga", "As", "Rh", "Ga", "As", "As", "Ga", "As", "Ga", "Ga", "Al", "Al", "Al", "As", "As", "As", "Ga", "As", "Ga", "As", "Ga", "As", "Al", "Al", "Al", "As", "As", "As", "Ga", "As", "Ga", "As", "Ga", "As", "Al", "Al", "Al", "As", "As", "As", "Ga", "As", "Ga", "As", "Ga", "As", "Al", "Al", "Al", "As", "As", "As", "Ga", "As", "Ga", "As", "Ga", "As", "As", "As", "Al", "As", "Al", "Al", "Ga", "Ga", "As", "As", "Ga", "As", "Rh", "Rh", "Ga", "Rh", "As", "As", "Rh", "Rh", "Rh", "Rh", "Rh", "Al", "Rh", "Rh", "As", "Al", "Rh", "Al", "Rh", "Rh", "Rh", "Rh", "Rh", "Rh", "Rh", "Rh", "Rh", "Rh", "Rh", "Rh", "Rh", "Rh", "Rh", "Rh", "Rh", "Rh", "Rh", "Rh", "Rh", "Rh", "Rh", "Rh", "Rh", "Rh", "Rh", "Rh", "Rh", "Rh", "Rh", "Rh", "Rh"], "cartesian_positions_angstrom": [[2.399, 6.417, -16.369], [-2.319, 5.892, -16.374], [-7.07, 5.36, -16.344], [-4.86, 6.936, -16.333], [0.237, 4.848, -16.326], [0.625, 2.285, -16.386], [-1.995, 3.333, -16.344], [-4.53, 4.354, -16.295], [-2.693, 8.468, -16.314], [-0.13, 7.444, -16.267], [-5.267, 9.523, -16.258], [-0.921, 2.195, -14.347], [-6.343, 6.692, -14.267], [-3.794, 5.798, -14.176], [3.427, 5.346, -14.161], [-1.677, 7.32, -14.205], [-4.222, 8.359, -14.099], [0.906, 6.208, -14.086], [-1.311, 4.768, -14.118], [-3.457, 3.149, -13.991], [1.166, 3.51, -13.973], [-1.992, 9.874, -13.836], [0.144, 4.833, -12.256], [-4.197, 4.559, -12.242], [1.687, 7.595, -12.196], [-3.701, 10.055, -12.168], [0.27, 1.313, -12.123], [-5.608, 8.281, -12.068], [-2.016, 7.228, -10.296], [-5.952, 7.074, -9.983], [-3.878, 5.688, -9.99], [1.953, 7.073, -9.874], [-0.138, 5.749, -9.915], [-4.036, 11.366, -9.941], [-1.997, 8.374, -8.133], [-6.018, 8.533, -8.011], [-2.04, 2.905, -7.959], [-4.064, 4.236, -8.022], [-0.007, 4.234, -8.013], [-3.971, 9.877, -8.019], [-4.015, 5.667, -6.022], [-2.007, 7.089, -6.022], [4.015, 5.667, -6.022], [-6.022, 7.089, -6.022], [0.0, 5.667, -6.022], [-2.007, 1.422, -6.022], [-2.007, 8.5, -4.015], [2.007, 2.833, -4.015], [-2.007, 2.833, -4.015], [-4.015, 4.245, -4.015], [-4.015, 9.911, -4.015], [0.0, 4.245, -4.015], [-4.015, 5.667, -2.007], [-2.007, 7.089, -2.007], [4.015, 5.667, -2.007], [-6.022, 7.089, -2.007], [0.0, 5.667, -2.007], [-2.007, 1.422, -2.007], [-2.007, 8.5, 0.0], [-6.022, 8.5, 0.0], [-2.007, 2.833, 0.0], [-4.015, 4.245, 0.0], [-4.015, 9.911, 0.0], [0.0, 4.245, 0.0], [-4.015, 5.667, 2.007], [-2.007, 7.089, 2.007], [4.015, 5.667, 2.007], [-6.022, 7.089, 2.007], [0.0, 5.667, 2.007], [-2.007, 1.422, 2.007], [-2.007, 8.5, 4.015], [-6.022, 8.5, 4.015], [-2.007, 2.833, 4.015], [-4.015, 4.245, 4.015], [-4.015, 9.911, 4.015], [0.0, 4.245, 4.015], [-4.015, 5.667, 6.022], [-2.007, 7.089, 6.022], [4.015, 5.667, 6.022], [-6.022, 7.089, 6.022], [0.0, 5.667, 6.022], [-2.007, 1.422, 6.022], [-4.019, 4.22, 7.971], [-3.985, 9.906, 8.019], [-1.963, 2.916, 7.89], [0.02, 4.321, 8.042], [-5.989, 8.528, 8.029], [-2.03, 8.475, 8.074], [-3.804, 5.615, 9.985], [-0.946, 5.264, 10.157], [-2.001, 1.906, 10.1], [-5.494, 7.395, 10.196], [-4.306, 10.011, 10.506], [-2.068, 7.542, 10.431], [0.107, 7.19, 11.541], [2.688, 6.076, 11.732], [-6.888, 6.377, 11.832], [-1.452, 3.494, 11.796], [-3.926, 4.045, 11.938], [0.685, 4.693, 12.086], [-3.866, 8.108, 12.056], [-5.251, 5.399, 13.613], [-1.28, 8.317, 13.698], [2.191, 4.461, 13.937], [-0.579, 5.67, 13.906], [-3.038, 6.587, 14.037], [1.563, 7.233, 13.95], [0.106, 0.742, 14.005], [-3.354, 9.582, 14.069], [-5.783, 7.71, 14.156], [-2.912, 4.115, 14.093], [-0.387, 3.169, 14.163], [-4.695, 6.594, 16.162], [-0.026, 7.113, 16.111], [-2.525, 8.153, 16.108], [0.394, 4.539, 16.179], [2.549, 6.078, 16.179], [-6.896, 5.095, 16.18], [-4.397, 4.026, 16.203], [-1.86, 2.97, 16.224], [-2.169, 5.549, 16.217], [0.72, 1.975, 16.269], [-5.096, 9.165, 16.258], [-3.722, 5.397, 18.392], [-4.075, 7.978, 18.357], [1.367, 3.371, 18.392], [-1.169, 4.374, 18.386], [-1.929, 9.552, 18.378], [-4.446, 10.572, 18.398], [1.016, 5.944, 18.39], [-1.554, 6.963, 18.369], [-6.272, 6.458, 18.41], [-0.832, 1.799, 18.428], [-3.403, 2.833, 18.407], [-3.076, 6.804, 20.553], [-3.472, 9.364, 20.597], [2.038, 4.759, 20.593], [-0.513, 5.796, 20.564], [-5.275, 5.264, 20.58], [0.208, 0.636, 20.574], [1.648, 7.33, 20.624], [-0.941, 8.35, 20.564], [-5.659, 7.845, 20.576], [-0.198, 3.216, 20.555], [-2.733, 4.237, 20.61]]}}], "notes_on_the_results": {"notes": ["in all of its cells the two crystals have mixed, so the interface isn't abrupt: the barrier there is that of the mixed layer found, and not of the contact's own crystal and face, and the interface energy includes the heat of that reaction, as far as this thin cell and short search let it go", "the search could add or remove atoms at the chemical potentials given, as if from a reservoir, and the interface energy includes what that gained; had the two crystals been their only source, with pure elements left over or the alloy's proportions shifted, the same cells would give −0.02 J/m², or less if those elements reacted in turn"]}, "run_times": ["structure search with the learned potential PET-MAD, 8 runs (95 to 194 atoms): 578 to 1,651 s each on 16 vCPUs (AMD EPYC).", "r²SCAN relaxation in our DFT code, 4 runs (145 to 194 atoms): 209 to 938 s each on 16 vCPUs (AMD EPYC).", "r²SCAN single point in our DFT code (190 atoms): 427 s on 60 vCPUs (AMD EPYC).", "r²SCAN single point in our DFT code, 2 runs (191 to 194 atoms): 142 to 189 s each on 60 vCPUs (AMD EPYC, Intel Xeon).", "r²SCAN single point in our DFT code (145 atoms): 408 s on 16 vCPUs (AMD EPYC)."]}